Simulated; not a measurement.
{"formula": "Sr2SnGeN", "space_group": "P2_1/m", "property": "plasma frequency and Fermi velocity", "method": {"name": "r²SCAN+rVV10", "program": "The DFT code and BoltzTraP2 26.3.1", "known_error": "In our tests on 28 metals, its plasma frequencies missed the measured ones by 13% in the median and were mostly too high, most of all in the magnets Fe and FeSn, at 1.7 and 2.6 times the measured."}, "notes": ["BoltzTraP2 interpolated the bands from 604 irreducible k-points. The sums over the Fermi surface are at 300 K, without spin–orbit coupling. The plasma frequency is Drude's, unscreened. All electrons are taken to have one mean free path λ, which isn't calculated. Correlations that make electrons heavier are left out."], "values": {"plasma_frequency_eV": 2.23, "rms_fermi_velocity_1e5_m_per_s": 4.51, "resistivity_times_mean_free_path_1e-16_ohm_m2": 46.9, "lowest_plasma_frequency_eV": 0.63, "highest_plasma_frequency_eV": 3.41, "resistivity_times_mean_free_path_along_best_axis_1e-16_ohm_m2": 20.2, "resistivity_times_mean_free_path_along_worst_axis_1e-16_ohm_m2": 478}, "structure": {"cell": {"a": 6.903, "b": 4.157, "c": 9.313, "beta": 110.3}, "sites": [["Sr", "2e", 0.2033, 0.25, 0.4653], ["Sr", "2e", 0.2184, 0.25, 0.861], ["Sn", "2e", 0.7082, 0.25, 0.8243], ["Ge", "2e", 0.5356, 0.25, 0.2883], ["N", "2e", 0.8213, 0.25, 0.3351]], "relaxed_in": "r²SCAN+rVV10", "starting_structure": "a calculated one from the Alexandria database"}, "ground_state": {"method": "r²SCAN+rVV10", "program": "dft", "energy_above_hull_meV_per_atom": 55, "magnetic_order": "none"}, "notes_on_the_results": {"notes": ["The plasma frequency is 3.41 eV along b, 1.71 along a and 0.63 normal to the ab plane, with a root mean square of 2.23. On their own k-mesh, these sums have 0.23 states per eV and atom at the Fermi level.", "The resistivity times λ is 20.2 × 10⁻¹⁶ Ω m² along b, 80.5 along a and 478 normal to the ab plane, with a harmonic mean of 46.9."]}, "run_times": {"this_property": ["r²SCAN+rVV10 single point with band energies, 5 runs (10 atoms, 192 k-points): from 13 s (bands at 88 k-points) to 25 s (bands at 604 k-points) on 16 vCPUs (AMD EPYC), summing to 96 s.", "BoltzTraP2, band interpolation and Boltzmann transport, 3 runs (10 atoms): from 3 s (3 bands, 88 irreducible k-points) to 3 s (4 bands, 604 irreducible k-points) on 4 vCPUs (AMD EPYC), summing to 9 s.", "Together these used 26 vCPU-minutes."]}}